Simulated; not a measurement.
{"formula": "CeNbO4", "space_group": "C2/c", "property": "band gap", "method": {"name": "HSE06, without phonons or spin–orbit coupling", "program": "dft", "known_error": "We have no test on such magnets, and in our tests on 44 magnetic insulators of 3d metals HSE06 missed the measured gap by 0.7 eV on average."}, "notes": ["The least direct gap is taken within one spin.", "Coordinates of k are in the reciprocal axes of the conventional cell.", "The remaining notes are on the crystal's structure and ground state.", "r²SCAN+U can choose the wrong magnetic order, or give one to a crystal that really has none."], "caution": "The crystal's structure or ground state is in some doubt; see the notes after the results.", "structure": {"cell": {"a": 7.322, "b": 11.452, "c": 5.206, "beta": 131.24}, "sites": [["Ce", "4e", 0, 0.1292, 0.25], ["Nb", "4e", 0, 0.6055, 0.25], ["O", "8f", 0.1519, 0.2946, 0.6617], ["O", "8f", 0.2388, 0.4666, 0.1856]], "relaxed_in": "r²SCAN+U (U = 1 eV on Ce)", "starting_structure": "a measured one from the Crystallography Open Database"}, "values": {"band_gap_eV": 2.9, "gap_type": "indirect", "valence_top_at": "Γ", "conduction_bottom_at": "zone-boundary point k = (0, 1, 0)", "least_direct_gap_eV": 2.97, "least_direct_gap_at": "zone-boundary point k = (0, 1, 0)", "sizes_of_the_largest_moments_within_atomic_spheres_μB": {"Ce": 0.95}}, "measured": ["The measured optical gap is 3.25 eV, from a fit with excitons, not a Tauc plot, at room temperature, by diffuse reflectance, on a powder, taken here to be of the form with space group C2/c (Garg et al., arXiv:2401.13477, 2024).", "A measured optical gap includes the effect of vibrations, which usually narrow it, by as much as 1 eV in the widest gaps. The exciton's binding lowers it too, and only some calculations include that. It can lie above a calculated one where the gap is indirect or forbidden, or where it is read from a Tauc plot, which depends on the kind of transition that is assumed.", "Measured: band gap 3.25 eV (monoclinic fergusonite, powder, 300 K, diffuse reflectance)."], "ground_state": {"method": "r²SCAN+U", "program": "dft", "energy_above_hull_meV_per_atom": 0, "band_gap_eV": 1.3, "magnetic_order": "ferromagnetic", "kind_of_order_is_decided_in_this_method": false}, "notes_on_the_results": {"notes": ["Both edges belong to the majority spin.", "The remaining notes are on the crystal's structure and ground state.", "The magnetic order is undecided, since the lowest states are too close to rank with confidence.", "The gap depends on the order: in r²SCAN+U and on the same k-points, another state, with opposed spins and no net moment, has a gap that is 0.08 eV wider."]}, "run_times": {"this_property": ["HSE06 single point with band energies (12 atoms, 45 k-points, bands at 7 k-points, spin-polarised): 3.4 min on 16 vCPUs (AMD EPYC)."]}}